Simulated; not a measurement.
{"formula": "BaAuZn2Sn", "space_group": "I4mm", "property": "Mössbauer parameters", "of": {"nucleus": "119Sn"}, "method": {"name": "r²SCAN", "program": "dft", "known_error": "In our tests its isomer shifts missed 27 measured ones by 0.12 mm/s on average, and its splittings were typically a quarter off, and too large for tin(II)."}, "notes": ["The parameters are for atoms at rest. Velocities are for the γ ray of 23.87 keV. The splitting has the sign of eQVzz, for the excited level's tabulated quadrupole moment Q of −132 mb (Stone, IAEA, INDC(NDS)-0833, 2021).", "The isomer shift is against CaSnO₃ or SnO₂, from the density at the nucleus by a straight line that is fitted to the measured shifts of 27 sites. How well it ranks similar crystals hasn't been tested.", "Spin–orbit coupling is left out, which can move the gradients at and beside Au and Sn. In our tests it moved some heavy elements' by next to nothing, and Bi's in Bi₂Se₃ by over half."], "values": {"sites": {"Sn": {"isomer_shift_mm_per_s": 2.02, "quadrupole_splitting_mm_per_s": -0.91, "Vzz_1e21_V_per_m2": 11.0, "asymmetry": 0, "Vzz_axis": "along c (towards a neighbouring Au)"}}}, "structure": {"cell": {"a": 4.633, "c": 11.234}, "sites": [["Ba", "2a", 0, 0, 0], ["Au", "2a", 0, 0, 0.3713], ["Zn", "4b", 0, 0.5, 0.257], ["Sn", "2a", 0, 0, 0.6242]], "relaxed_in": "r²SCAN", "starting_structure": "a calculated one from the Open Quantum Materials Database"}, "ground_state": {"method": "r²SCAN", "program": "dft", "energy_above_hull_meV_per_atom": 29, "magnetic_order": "none"}, "notes_on_the_results": {"notes": ["By Löwdin's projections, Sn's valence shell holds 1.56 s and 3.53 p electrons, of which the p orbital along the axis of Vzz holds 1.09 electrons, and the two across it 1.22 each on average. These counts move charge from anions to cations, so they compare only between sites with like neighbours, and to about 0.03 electron. In our tests an imbalance of under 0.2 electron followed the gradient poorly. In a few test crystals an s electron was worth about +3.6 mm/s of shift, and a p electron −0.4."]}, "run_times": {"this_property": ["r²SCAN single point with electric field gradients (5 atoms, 3,888 k-points): 21 s on 16 vCPUs (Intel Xeon).", "r²SCAN single point with electric field gradients (5 atoms, 1,600 k-points): 29 s on 4 vCPUs (AMD EPYC).", "r²SCAN single point (5 atoms, 864 k-points): 27 s on 4 vCPUs (AMD EPYC).", "Together these used 9.3 vCPU-minutes."]}}